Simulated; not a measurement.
{"formula": "Pt", "space_group": "Fm-3m", "property": "the elastic constants, and the bulk, shear and Young's moduli", "method": {"name": "small strains, starting from the crystal as relaxed in rVV10", "program": "VASP 6.6.1", "run_in": "rVV10", "as_run": ["VASP strained the relaxed crystal, in rVV10."], "in_general": "The cell is strained slightly along each independent direction, its atoms are relaxed, and the elastic constants are read from the stresses, in the ground state's own method and magnetic order. The moduli are Hill's means for a dense polycrystal at 0 K. They say how a perfect crystal gives at first, and nothing of when it yields or breaks. Our DFT code, VASP or ABINIT gives the forces and stresses, and our own scripts fit the constants to them. Outside our DFT code they also relax the atoms, and they correct VASP's stress for its cutoff."}, "notes": ["VASP strained the relaxed crystal, in rVV10."], "values": {"bulk_modulus_in_GPa": 228, "shear_modulus_in_GPa": 46, "Young's_modulus_in_GPa": 128}, "structure": {"cell": {"a": 4.018}, "sites": [["Pt", "4a", 0, 0, 0]], "relaxed_in": "rVV10", "starting_structure": "a measured one from the Crystallography Open Database"}, "notes_on_the_results": {"notes": ["Elastic constants in GPa (atoms relaxed under strains of about 2%): C₁₁ = 278, C₁₂ = 203, C₄₄ = 52.0.", "A polycrystal, by Hill's mean: bulk modulus 228 GPa, shear modulus 45.6 GPa, Young's modulus 128 GPa, Poisson's ratio 0.41."]}, "run_times": {"this_calculation": ["The learned potential PET-OMat, finite-difference Hessian to precondition DFT's relaxation, 2 runs (1 atom): 1 s each on 4 vCPUs (AMD EPYC).", "VASP, rVV10 relaxation in a fixed cell for the elastic constants, 2 runs (1 atom, 29×29×29 k-mesh, 1 step): 85 s to 2.4 min each on 16 vCPUs.", "Together these used 61 vCPU-minutes."]}}